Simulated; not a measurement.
{"formula": "C10H8MnN14", "space_group": "P-1", "property": "effective masses", "method": {"name": "r²SCAN+rVV10 without spin–orbit coupling or phonons, as the bare bands' conductivity masses, averaged over each edge's carriers at 300 K", "program": "The DFT code and BoltzTraP2 26.3.1"}, "notes": ["A carrier's mass is the harmonic mean over directions.", "The distance to the next band is the least at one k-point, among the states within 0.1 eV of the edge.", "The moments are held in their order, which a real crystal may have lost at 300 K. Another order, even of nearly the same energy, can halve or double a heavy mass.", "Values are capped at 50 mₑ. A heavier mass is only rough, and the interpolation's noise can make it far too light.", "The remaining notes are on the crystal's structure and ground state.", "r²SCAN makes azides too stable beside N₂. So an azide can seem stable though the real one would release energy by giving off N₂.", "Without a U, the gap in r²SCAN+rVV10 of a compound with moments on an open d shell can be several times too narrow.", "r²SCAN+rVV10 can choose the wrong magnetic order, or give one to a crystal that really has none."], "caution": "Some of these results are doubtful; see the notes after them.", "values": {"electron_mass_mₑ": 15, "electron_masses_by_direction_mₑ": {"at 21° from the normal to the bc plane": 6.0, "at 19° from c": 42, "normal to the ac plane": "over 50"}, "electron_density_of_states_mass_mₑ": 8.3, "effective_density_of_conduction_states_at_300_K_per_cm3": 6e+20, "distance_to_the_next_conduction_band_of_its_spin_eV": 0.0, "hole_mass_mₑ": "over 50", "hole_masses_by_direction_mₑ": {"along a": 23, "at 6° from the normal to the ac plane": "over 50", "at 3° from the normal to the ab plane": "over 50"}, "hole_density_of_states_mass_mₑ": 11, "effective_density_of_valence_states_at_300_K_per_cm3": 9.7e+20, "distance_to_the_next_valence_band_of_its_spin_eV": 0.02}, "structure": {"cell": {"a": 8.172, "b": 8.155, "c": 11.838, "alpha": 83.24, "beta": 69.85, "gamma": 79.85}, "sites": [["Mn", "2i", 0.0374, 0.2966, 0.4802], ["C", "2i", 0.217, 0.7923, 0.2589], ["C", "2i", 0.2894, 0.3306, 0.2154], ["C", "2i", 0.3577, 0.7609, 0.3993], ["C", "2i", 0.3579, 0.8527, 0.1709], ["C", "2i", 0.3993, 0.6699, 0.8611], ["C", "2i", 0.3985, 0.6965, 0.7424], ["C", "2i", 0.4408, 0.3433, 0.118], ["C", "2i", 0.4426, 0.2922, 0.3487], ["C", "2i", 0.4953, 0.1326, 0.7988], ["C", "2i", 0.495, 0.1795, 0.6815], ["N", "2i", 0.0367, 0.315, 0.0478], ["N", "2i", 0.0428, 0.843, 0.6347], ["N", "2i", 0.0921, 0.0348, 0.8639], ["N", "2i", 0.0951, 0.4718, 0.5834], ["N", "2i", 0.105, 0.9669, 0.6022], ["N", "2i", 0.1133, 0.4424, 0.6803], ["N", "2i", 0.1043, 0.673, 0.9488], ["N", "2i", 0.1313, 0.4137, 0.7736], ["N", "2i", 0.1678, 0.0907, 0.57], ["N", "2i", 0.2144, 0.7478, 0.3722], ["N", "2i", 0.2223, 0.0566, 0.8687], ["N", "2i", 0.2493, 0.6584, 0.9629], ["N", "2i", 0.2884, 0.3058, 0.3295], ["N", "2i", 0.3558, 0.0701, 0.8905], ["H", "2i", 0.1003, 0.7807, 0.2386], ["H", "2i", 0.1637, 0.3387, 0.2019], ["H", "2i", 0.2773, 0.7086, 0.7217], ["H", "2i", 0.3539, 0.89, 0.081], ["H", "2i", 0.3508, 0.7219, 0.4914], ["H", "2i", 0.3841, 0.1685, 0.6539], ["H", "2i", 0.4351, 0.3621, 0.0273], ["H", "2i", 0.4359, 0.2704, 0.4422]], "relaxed_in": "r²SCAN+rVV10", "starting_structure": "a measured one from the Crystallography Open Database"}, "ground_state": {"method": "r²SCAN+rVV10", "program": "dft", "energy_above_hull_meV_per_atom": 376, "magnetic_order": "antiferromagnetic"}, "notes_on_the_results": {"notes": ["Electrons: 5.99 mₑ at 21° from the normal to the bc plane, 41.8 at 19° from c and 140 normal to the ac plane, with a harmonic mean of 15.2. Their density-of-states mass, with all bands and valleys, is 8.33 mₑ. At the edge's own wavevector, the next band of its spin lies 0.12 eV higher. Among the states within 0.1 eV of the edge, that vertical distance falls to zero.", "Holes: 23.4 mₑ along a, 760 at 6° from the normal to the ac plane and 1700 at 3° from the normal to the ab plane, with a harmonic mean of 67. Their density-of-states mass, with all bands and valleys, is 11.4 mₑ. At the edge's own wavevector, the next band of its spin lies 0.05 eV lower. Among the states within 0.1 eV of the edge, that vertical distance falls to about 0.02 eV.", "The gap of these bands, 1.60 eV, is well under HSE06's, 2.84, so their edges may be other states than the real ones, or have other shapes.", "The magnetic cell is twice as large as the crystal's primitive cell. That folds the bands, so the next band can be the same one, brought from another wavevector."], "on_the_method": {"known_error": "We have no test on magnets or on bands as narrow as its electrons' and holes', whose masses depend strongly on the functional, and whose real carriers often hop as small polarons."}}, "run_times": {"this_property": ["r²SCAN+rVV10 single point with band energies, 7 runs (132 atoms, 30 k-points, spin-polarised): from 2.0 min (bands at 22 k-points) to 7.7 min (bands at 160 k-points) on 16 vCPUs (AMD EPYC), summing to 42 min.", "BoltzTraP2, band interpolation and Boltzmann transport (132 atoms, 32 bands, 218 irreducible k-points): 5 s on 4 vCPUs (Intel Xeon).", "Together these used 11 vCPU-hours."]}}